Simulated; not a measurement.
{"formula": "C13H14F2N6O2", "space_group": "P-1", "property": "refractive index and optical absorption", "method": {"name": "r²SCAN+rVV10 by independent particles, moved to HSE06's gap, without excitons, local fields, phonons or spin–orbit coupling", "program": "dft", "known_error": "In our tests on three crystals of molecules or rare-gas atoms the refractive index was 6 to 9% too high, partly because their relaxed cells are denser than the measured ones."}, "notes": ["Local fields, which are strong in a molecule or a molecular ion, would lower the index most along its bonds, and can halve the birefringence, though they hardly changed a carbonate's.", "The onsets rest on HSE06's gap, which is too narrow in such crystals, and leave out excitons, which lower a real edge and so take back much of that error, or reverse it. In our two tests, that gap lay 0.3 and 0.4 eV above the measured edge of absorption.", "Coordinates of k are in the reciprocal axes of the conventional cell.", "The remaining notes are on the crystal's structure and ground state.", "In a crystal of molecules, the gap in r²SCAN+rVV10 was typically 35 to 45% narrower than by G₀W₀ in our tests."], "values": {"refractive_index_at_long_wavelengths": 1.68, "electronic_permittivity": 2.82, "refractive_index_at_589_nm": 1.71, "refractive_index_at_589_nm_by_polarisation": {"at 57° from b": 1.54, "at 36° from a": 1.76, "at 25° from c": 1.8}, "birefringence_at_long_wavelengths": 0.24, "birefringence_at_589_nm": 0.259, "abbe_number": 34, "onset_of_direct_absorption_at_1_per_μm_eV": 5.36, "onset_above_band_gap_eV": 0.02, "onset_of_direct_absorption_at_10_per_μm_eV": 5.42, "direct_absorption_at_589_nm_per_μm": 0, "efficiency_of_an_ideal_solar_cell_0.5_μm_thick_by_direct_absorption_percent": 0.0}, "structure": {"cell": {"a": 5.495, "b": 11.53, "c": 11.8, "alpha": 71.16, "beta": 78.07, "gamma": 85.63}, "sites": [["C", "2i", 0.0496, 0.3239, 0.0931], ["C", "2i", 0.0549, 0.9616, 0.6794], ["C", "2i", 0.0896, 0.6927, 0.0796], ["C", "2i", 0.1094, 0.2293, 0.8996], ["C", "2i", 0.1218, 0.6451, 0.983], ["C", "2i", 0.1485, 0.1809, 0.7914], ["C", "2i", 0.1645, 0.0395, 0.8387], ["C", "2i", 0.2293, 0.4465, 0.5966], ["C", "2i", 0.252, 0.2481, 0.0761], ["C", "2i", 0.2764, 0.2036, 0.9788], ["C", "2i", 0.3867, 0.2369, 0.7005], ["C", "2i", 0.4266, 0.5462, 0.6682], ["C", "2i", 0.4116, 0.8961, 0.6211], ["H", "2i", -0.0163, 0.0079, 0.8951], ["H", "2i", 0.0172, 0.7852, 0.3514], ["H", "2i", 0.0334, 0.8253, 0.527], ["H", "2i", 0.0651, 0.6895, 0.5356], ["H", "2i", 0.111, 0.4169, 0.5492], ["H", "2i", 0.1414, 0.0161, 0.3064], ["H", "2i", 0.2187, 0.6678, 0.1419], ["H", "2i", 0.2749, 0.5835, 0.9678], ["H", "2i", 0.3088, 0.006, 0.8922], ["H", "2i", 0.3847, 0.2231, 0.1363], ["H", "2i", 0.4048, 0.2105, 0.6181], ["H", "2i", 0.4366, 0.1461, 0.4267], ["H", "2i", 0.4477, 0.7921, 0.2602], ["H", "2i", 0.4968, 0.6213, 0.6875], ["O", "2i", 0.032, 0.2365, 0.5005], ["O", "2i", 0.0588, 0.7858, 0.2648], ["N", "2i", 0.1753, 0.906, 0.6014], ["N", "2i", 0.2128, 0.9842, 0.7421], ["N", "2i", 0.2584, 0.56, 0.5949], ["N", "2i", 0.3737, 0.3693, 0.6664], ["N", "2i", 0.444, 0.9428, 0.7054], ["N", "2i", 0.5014, 0.4322, 0.7141], ["F", "2i", 0.0228, 0.3687, 0.187], ["F", "2i", 0.4774, 0.1311, 0.9612]], "relaxed_in": "r²SCAN+rVV10", "starting_structure": "a measured one from the Crystallography Open Database"}, "ground_state": {"method": "r²SCAN+rVV10", "program": "dft", "energy_above_hull_meV_per_atom": 290, "magnetic_order": "none"}, "notes_on_the_results": {"notes": ["Every transition is moved up by 0.89 eV, which makes the least direct gap 5.36 eV, as in HSE06. That is also its band gap, to within 0.02 eV.", "The transition across r²SCAN+rVV10's least direct gap, at the zone-boundary point k = (0, 0, 0.5), is weak: its Kane energy 2|p|²/m is 0.90 eV, as a mean over polarisations. The first transition at that point whose mean Kane energy is 1 eV or more lies 0.69 eV higher. But absorption is strong just above that gap, so the transition across the least direct gap doesn't describe the edge.", "Some polarisation reaches 1 per μm at 5.36 eV, and at 5.83 eV all of them do, a spread of 0.47 eV. The first polarisation lies at 40° from b and the last at 46° from b, 82° apart.", "Up to 12 eV, the mean ε₂, smoothed by 0.1 eV, has peaks of 3.8 at 6.5 eV, 2.6 at 7.7 eV and 1.5 at 8.6 eV.", "The remaining notes are on the crystal's structure and ground state.", "Its volume ends 6% smaller than in the measured structure from which it began. The calculation leaves out thermal and zero-point expansion."]}, "run_times": {"this_property": ["HSE06 single point with band energies (74 atoms, 12 k-points, bands at 4 k-points): 37 s on 32 vCPUs (Intel Xeon).", "r²SCAN+rVV10 single point with independent-particle optics (74 atoms, 30 k-points, 294 bands, k·p interpolation between the k-points): 57 s on 16 vCPUs (Intel Xeon).", "r²SCAN+rVV10 single point with independent-particle optics (74 atoms, 30 k-points, 1 k-point for the optics, 109 empty bands): 59 s on 16 vCPUs (Intel Xeon).", "Together these used 51 vCPU-minutes."]}}